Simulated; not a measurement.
{"formula": "Cu14AlSi", "space_group": "Amm2", "property": "electric field gradients and quadrupole couplings", "method": {"name": "r²SCAN", "program": "dft", "known_error": "In our tests on 74 crystals, 83 quadrupole couplings of various elements lay typically 10% from the measured ones, and within 25% four times in five, though small ones can be far off."}, "caution": "Some of these results are doubtful; see the notes after them.", "values": {"sites": null}, "structure": {"cell": {"a": 8.262, "b": 5.185, "c": 8.716}, "sites": [["Cu", "2a", 0, 0, 0], ["Cu", "2a", 0, 0, 0.4996], ["Cu", "4c", 0.2454, 0, 0.6716], ["Cu", "4c", 0.2507, 0, 0.1716], ["Cu", "4d", 0, 0.2485, 0.2501], ["Cu", "4e", 0.5, 0.2481, 0.5931], ["Cu", "8f", 0.25, 0.2487, 0.4211], ["Al", "2b", 0.5, 0, 0.8427], ["Si", "2b", 0.5, 0, 0.3441]], "relaxed_in": "r²SCAN", "starting_structure": "a calculated one from the Alexandria database"}, "ground_state": {"method": "r²SCAN", "program": "dft", "energy_above_hull_meV_per_atom": 37, "magnetic_order": "none"}, "notes_on_the_results": {"notes": ["The gradients are for atoms at rest. Vzz is the tensor's principal value of largest size, in 10²¹ V/m², and η its asymmetry. C_Q is the size of eQVzz/h, for ⁶³Cu, which has spin 3/2 and Q = −220 mb (Stone, IAEA, INDC(NDS)-0833, 2021). A site's number counts its element's sites in the structure's order. None is given as a value, since a gradient at Cu didn't settle.", "The gradient at Cu1 didn't settle, since its Vzz of about −0.30 changes by 0.17 on a coarser mesh of k-points.", "The gradient at Cu2 didn't settle, since its Vzz of about −0.23 changes by 0.16 on a coarser mesh of k-points.", "At Cu3, Vzz = +0.76 along its bonds to Al and Cu and η = 0.88, so ⁶³Cu has C_Q = 4.04 MHz and its NQR line at 2.27 MHz. A coarser mesh of k-points changes it by 15%.", "At Cu4, Vzz = +1.09 along its bonds to Cu and Si and η = 0.03, so ⁶³Cu has C_Q = 5.79 MHz and its NQR line at 2.89 MHz. A coarser mesh of k-points changes it by 9%.", "The gradient at Cu5 didn't settle, since its Vzz of about +0.23 changes by 0.21 on a coarser mesh of k-points.", "At Cu6, Vzz = +2.68 at 23° to its shortest bond (to Si) and η = 0.87, so ⁶³Cu has C_Q = 14.3 MHz and its NQR line at 7.97 MHz. A coarser mesh of k-points changes it by 9%.", "At Cu7, Vzz = +1.49 at 30° to its shortest bond (to Si) and η = 0.78, so ⁶³Cu has C_Q = 7.92 MHz and its NQR line at 4.35 MHz. A coarser mesh of k-points changes it by 7%.", "By Löwdin's projections, Cu4's d orbitals hold 9.79 electrons, and dxy + dx²−y² − (dxz + dyz)/2 − dz² is +0.02, with z along the axis of Vzz; Cu6's d orbitals hold 9.74 electrons, and dxy + dx²−y² − (dxz + dyz)/2 − dz² is +0.05, with z along the axis of Vzz; Cu7's d orbitals hold 9.77 electrons, and dxy + dx²−y² − (dxz + dyz)/2 − dz² is +0.02, with z along the axis of Vzz. These counts move charge from anions to cations, so they compare only between sites with like neighbours, and to about 0.03 electron. A positive imbalance makes Vzz more positive, but uneven p orbitals, which aren't counted, often outweigh it.", "Vzz at other sites: Al +0.81, Si +0.34.", "At another element's site that isn't called unsure, a coarser mesh of k-points may change the gradient by up to a quarter, or by 0.04 × 10²¹ V/m² where it is small."]}, "run_times": {"this_property": ["r²SCAN single point with electric field gradients, 2 runs (16 atoms): 32 s (500 k-points) and 60 s (960 k-points) on 16 vCPUs (Intel Xeon).", "r²SCAN single point (16 atoms, 1,200 k-points): 1.9 min on 16 vCPUs (Intel Xeon).", "Together these used 55 vCPU-minutes."]}}